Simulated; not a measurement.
{"formula": "Sr2YMn2O7", "space_group": "P2_1/m", "property": "orbital make-up of the electronic states", "method": {"name": "r²SCAN+U (U = 1.7 eV on Mn), with Löwdin's projections of the states", "program": "our DFT code", "known_error": "In our tests on eleven compounds of Cr to Ni, VASP's U, which acts on other orbitals than our DFT code's, gave the d states 1 to 9 points more of the valence edge, in one made the lowest empty state another band's, and moved the d states' centre up by up to 0.4 eV and the anion's p down by up to 0.6 in the five where those were compared, while another choice of orbitals often changes a share by 10 to 60% of itself."}, "notes": ["Our DFT code projects the states on free atoms' orbitals, made orthogonal by Löwdin's method, and our own script averages over energy, so counts and shares are approximate.", "A shell's centre is the mean energy of the middle 80% of its filled states, over all its element's atoms, and its marks are the means around their 10% and 90% points. Its count includes its share of the bonds, so a formally empty shell has one too.", "What a shell has below the lowest energy that is counted, as in the 2s bands of N, O and F, is left out, so its count can be short.", "Energies are from the Fermi level, and states are counted down to −12 eV. A shell may have gaps between its marks, so its centre is a mean and needn't be a level. Weight in a distant band can pull a mark far out, and the centre too.", "The U lowers the filled states of the shell that it acts on and raises the empty ones, so these figures depend on its size.", "Densities of states are of both spins, and are converged to about 5%, except beside narrow peaks and in dips. Those at the Fermi level are averaged over about 0.1 eV, so beside a steep edge they take in its tail.", "The rest of the states lies in shells that aren't named, such as most elements' outer s, or in no orbital, as between the atoms. Most metals' empty p shells aren't projected on, so their neighbours' counts and shares take in part of that weight.", "The empty d shell of Sr is projected on for the shares, and not for the counts.", "The d shells of Sr and Y are wide enough to take in part of the neighbours' states, so their weight in the filled states and at the Fermi level can be too high.", "The remaining notes are on the crystal's structure and ground state.", "r²SCAN+U can choose the wrong magnetic order, or give one to a crystal that really has none."], "caution": "The crystal's structure or ground state is in some doubt; see the notes after the results.", "structure": {"cell": {"a": 5.517, "b": 5.441, "c": 10.075, "beta": 105.47}, "sites": [["Sr", "2e", 0.0741, 0.25, 0.1306], ["Sr", "2e", 0.2519, 0.25, 0.4993], ["Y", "2e", 0.455, 0.25, 0.8591], ["Mn", "2e", 0.6527, 0.25, 0.3011], ["Mn", "2e", 0.8504, 0.25, 0.6968], ["O", "2e", 0.5178, 0.25, 0.0899], ["O", "2e", 0.7898, 0.25, 0.4986], ["O", "2e", 0.8843, 0.25, 0.8908], ["O", "4f", 0.1228, 0.0103, 0.7204], ["O", "4f", 0.4128, 0.5036, 0.3111]], "relaxed_in": "r²SCAN+U (U = 1.7 eV on Mn)", "starting_structure": "a calculated one from the Materials Project"}, "values": {"filled_shells": {"Y 4d": {"electrons_per_atom": 1.2, "centre_eV": -3.8, "lower_mark_eV": -5.8, "upper_mark_eV": -2.3}, "Mn 3d": {"electrons_per_atom": 4.9, "centre_eV": -4.6, "lower_mark_eV": -6.4, "upper_mark_eV": -1.6}, "O 2p": {"electrons_per_atom": 5.1, "centre_eV": -3.52, "lower_mark_eV": -5.9, "upper_mark_eV": -1.9}}, "states_at_the_fermi_level_per_eV_per_atom": 0.078, "mean_states_per_eV_per_atom_in_ranges_from_the_fermi_level": {"−1.5 to 0 eV": 0.059, "−0.3 to 0 eV": 0.08, "0 to 0.3 eV": 0.078, "0 to 1.5 eV": 0.087}, "shares_at_the_fermi_level_percent": {"Mn 3d": 53, "O 2p": 38, "Y 4d": 1, "Sr 4d": 1, "the rest": 8}, "states_at_the_fermi_level_per_eV_per_atom_of_its_element": {"Sr 4d": 0.003, "Y 4d": 0.008, "Mn 3d": 0.25, "O 2p": 0.05}}, "ground_state": {"method": "r²SCAN+U", "program": "our DFT code", "energy_above_hull_meV_per_atom": 15, "magnetic_order": "ferromagnetic", "kind_of_order_is_decided_in_this_method": false}, "notes_on_the_results": {"notes": ["Within 1.5 eV of the Fermi level the density of states, per eV and atom and averaged over about 0.1 eV, is highest (0.24) at the lower end of that range. Within 1.5 eV of the Fermi level it is lowest (0.013) at −1.30 eV.", "The remaining notes are on the crystal's structure and ground state.", "The magnetic order is undecided, since the lowest states are too close to rank with confidence.", "The electrons with a U may settle in several states, and this is the lowest that a search found in this cell.", "The crystal comes out as a metal with its U, which suits insulators: a U favours moments, and an order of charges or orbitals that would open a gap can be missed."]}, "run_times": {"this_property": ["Our DFT code, r²SCAN+U single point with density of states, 2 runs (24 atoms, 196 k-points, 1,092-point k-mesh for the density of states, spin-polarised): 2.4 to 11 min each on 16 vCPUs (AMD EPYC).", "Of these, the runs added for the analysis of the shells (methods run: r²SCAN+U) used 2.9 vCPU-hours.", "Of these, the runs added for the analysis of the Fermi level (methods run: r²SCAN+U) used 38 vCPU-minutes.", "A calculation may also rest on runs that weren't added for it."]}}